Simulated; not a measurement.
{"formula": "RhGeTe", "space_group": "Pbca", "property": "doping limits", "method": {"name": "r²SCAN supercells of the charged native defects, at one k-point, corrected for their size, and set against HSE06's band edges", "program": "VASP 6.6.1, with our DFT code for the band edges and the permittivity, and pydefect 0.10.1 for the correction", "known_error": "Where two crystals' limits differed by 0.75 eV or more, the one with the lower value had reached the higher measured carrier density in 26 of 26 p-type pairs, mostly against three oxides, and 36 of 47 n-type ones, and in wide gaps the limits can be too hopeful by 0.7 eV or more."}, "notes": ["A limit is the Fermi level at which the first of these native defects costs nothing, and says nothing of whether a dopant dissolves or is shallow."], "caution": "The crystal's structure or ground state is in some doubt; see the notes after the results.", "values": {"host_band_gap_eV": 0.66, "p_type_limit_above_valence_band_eV": -0.15, "n_type_limit_below_conduction_band_eV": -0.73, "growth_for_these_limits": "the best for each doping"}, "structure": {"cell": {"a": 6.39, "b": 6.423, "c": 11.611}, "sites": [["Rh", "8c", 0.0035, 0.1126, 0.1105], ["Ge", "8c", 0.1549, 0.7322, 0.5699], ["Te", "8c", 0.1161, 0.5022, 0.8261]], "relaxed_in": "r²SCAN", "starting_structure": "a calculated one from the Materials Project"}, "ground_state": {"method": "r²SCAN", "program": "our DFT code", "energy_above_hull_meV_per_atom": 0, "magnetic_order": "none"}, "notes_on_the_results": {"notes": ["The limits are from vacancies of Rh, Ge and Te; interstitial Rh, Ge and Te; the antisites Rh on Ge, Rh on Te, Ge on Rh, Ge on Te, Te on Rh and Te on Ge. Net charges are in brackets, with any spin. The elements' usual charges are no guide here, so each is taken with its electrons paired at growing charges of both signs, up to one that is too great for it, and beyond 4 only as far as its ions' full charges lead. Unpaired electrons are tried where one of those states has a level for them. A listed state needn't be the defect's stable one anywhere in the gap, and at a high charge may include carriers that the host traps beside it. A defect that rebuilds its bonds in a way that wasn't calculated may cost less, which would make a limit too hopeful. The supercell has 96 atoms, and its images lie 12.8 Å apart. There, at one mean-value k-point, away from Γ, VASP relaxed 148 defect structures with PBEsol, and then, with r²SCAN, each defect's best at each charge that it held. A relaxation stops, often at its first step in the second functional, once it is predicted to gain under 4 meV more in the first or 8 meV in the second, and that gain is counted. One that runs out of steps may have up to 50 meV left. The size correction (after Kumagai and Oba) uses a static permittivity of 26 to 29 by axis, from our DFT code's perturbation theory with r²SCAN. That functional gives this crystal a direct gap of only 0.49 eV, so the permittivity is a rough one, from a coarse k-mesh that avoids the points of high symmetry.", "Aligned by the mean electrostatic potential, HSE06's valence-band top lies 0.21 eV below r²SCAN's, and its conduction-band bottom 0.08 eV above r²SCAN's, whose gap is 0.37 eV with the supercell's settings. These values leave out spin–orbit coupling, which hardly changes the ground state's gap. The chemical potentials are bounded by the crystal's competing phases, calculated in our DFT code with r²SCAN at 0 K. Any lower form of its own formula is ignored.", "p-type limit: −0.15 eV, counted from the valence-band top into the gap, and so inside the band. Only with the Fermi level there would Te on Ge (2+) cost nothing. By HSE06's edges that is too near the edge to tell whether p-type doping is hindered. This is in the growth that favours p-type doping most, with chemical potentials, counted from the elements at 0 K, of −1.12 eV for Rh, 0.00 eV for Ge and −0.44 eV for Te, in equilibrium with elemental Ge and solid RhGe from the Materials Project.", "In that growth, with the Fermi level at the valence-band top, the formation energies, in the order in which the donors would pin it, are 0.31 eV for Te on Ge (2+), 0.97 eV for Ge on Rh (3+), 1.49 eV for interstitial Ge (4+), 2.28 eV for Te on Rh (4+, spin 1/2), 1.15 eV for Ge on Te (2+), 1.17 eV for Ge on Rh (2+, spin 1/2), 1.93 eV for interstitial Rh (3+), 1.96 eV for interstitial Ge (3+, spin 1/2), 2.03 eV for Te on Rh (3+), 1.62 eV for interstitial Rh (2+, spin 1/2), 0.92 eV for Te on Ge (+, spin 1/2), 1.84 eV for the Te vacancy (2+), 1.11 eV for Ge on Te (+, spin 1/2), 4.44 eV for interstitial Te (4+), 2.24 eV for Te on Rh (2+, spin 1/2), 2.45 eV for interstitial Ge (2+), 4.15 eV for Rh on Ge (3+), 4.39 eV for Rh on Te (3+), 1.48 eV for Ge on Rh (+), 4.74 eV for interstitial Te (3+, spin 1/2), 1.84 eV for the Rh vacancy (+), 1.90 eV for interstitial Rh (+), 3.93 eV for Rh on Ge (2+, spin 1/2), 4.35 eV for Rh on Te (2+, spin 1/2), 2.18 eV for the Te vacancy (+, spin 1/2), 5.00 eV for interstitial Te (2+), 2.80 eV for Te on Rh (+), 3.85 eV for Rh on Ge (+), 4.11 eV for Rh on Te (+) and 5.67 eV for interstitial Te (+, spin 1/2). Where a defect costs more at a greater charge, by these energies it never takes that charge with the Fermi level in the gap. For a lower form of interstitial Te (4+) there is only a rough estimate from PBEsol, by which it would pin the Fermi level later. Te on Ge (2+) has 3 Rh at 2.50 to 2.53 Å and 1 Te at 2.82 Å, where Ge had 3 Rh at 2.45 Å and 1 Te at 2.73 Å.", "n-type limit: −0.73 eV, counted from the conduction-band bottom into the gap, and so inside the band. Only with the Fermi level there would Ge on Te (2−) cost nothing. This is in the growth that favours n-type doping most, with chemical potentials, counted from the elements at 0 K, of −1.28 eV for Rh, −0.21 eV for Ge and −0.06 eV for Te, in equilibrium with solid RhTe₂ (structure by analogy) and solid Rh₂Ge₃Te₃ from our own calculations. The limit depends on how stable solid RhTe₂ really is, for which only a predicted structure was used.", "In that growth, with the Fermi level at the conduction-band bottom, the formation energies, in the order in which the acceptors would pin it, are 1.45 eV for Ge on Te (2−), 3.03 eV for the Ge vacancy (2−, spin 1), 1.53 eV for Ge on Te (−, spin 1/2), 3.70 eV for the Te vacancy (2−), 2.15 eV for the Rh vacancy (−), 4.33 eV for Rh on Ge (2−, spin 1/2), 2.55 eV for Ge on Rh (−), 2.83 eV for the Ge vacancy (−, spin 1/2), 3.39 eV for the Te vacancy (−, spin 1/2), 3.90 eV for Rh on Te (−) and 4.06 eV for Rh on Ge (−). Where a defect costs more at a greater charge, by these energies it never takes that charge with the Fermi level in the gap. Ge on Te (2−) has 1 Ge at 2.57 Å and 3 Rh at 2.63 to 2.69 Å, where Te had 3 Rh at 2.70 Å and 1 Ge at 2.73 Å.", "The Rh vacancy (3+), the Rh vacancy (2+), the Ge vacancy (2+), the Ge vacancy (+), the Te vacancy (4+), the Te vacancy (3+), Rh on Te (5+), Rh on Te (4+), Ge on Te (4+), Ge on Te (3+), Te on Ge (4+) and Te on Ge (3+) are left out, since each doesn't hold that charge here, and takes electrons from the valence band or from distant atoms. Interstitial Ge (+), the Rh vacancy (3−), the Rh vacancy (2−), the Ge vacancy (4−), the Ge vacancy (3−), the Te vacancy (4−), the Te vacancy (3−), interstitial Rh (−), interstitial Ge (2−), interstitial Ge (−), interstitial Te (2−), interstitial Te (−), Rh on Ge (3−), Rh on Te (3−), Rh on Te (2−), Ge on Rh (3−), Ge on Rh (2−), Ge on Te (4−), Ge on Te (3−), Te on Rh (−), Te on Ge (2−) and Te on Ge (−) are left out, since each doesn't hold that charge here, and gives electrons to the conduction band or to distant atoms. Whether a defect holds a charge was tested only in PBEsol or r²SCAN, so a state that is left out might be held with the Fermi level between r²SCAN's band edge and HSE06's. Both limits lie beyond r²SCAN's own band edges, so such a state could pin the Fermi level sooner. A hole or an electron in a wide orbital that is made of a band's own states is taken to move with that band's edge from r²SCAN to HSE06. The formation energies above include that change, which is 0.41 eV for interstitial Rh (3+), 0.17 eV for interstitial Ge (2+), 0.08 eV for interstitial Ge (3+, spin 1/2), 0.08 eV for interstitial Te (3+, spin 1/2), 0.08 eV for interstitial Te (+, spin 1/2), 0.41 eV for Rh on Ge (3+), 0.21 eV for Rh on Ge (2+, spin 1/2), 0.41 eV for Rh on Te (+), 0.41 eV for Rh on Te (3+), 0.41 eV for Rh on Te (2+, spin 1/2), 0.41 eV for Ge on Te (2+), 0.21 eV for Ge on Te (+, spin 1/2), 0.17 eV for Te on Rh (+), 0.21 eV for Te on Rh (4+, spin 1/2), 0.08 eV for Te on Ge (+, spin 1/2), 0.17 eV for the Rh vacancy (−), 0.17 eV for the Ge vacancy (2−, spin 1), 0.08 eV for the Ge vacancy (−, spin 1/2), 0.33 eV for the Te vacancy (2−), 0.25 eV for the Te vacancy (−, spin 1/2) and 0.17 eV for Ge on Rh (−). Far inside a band, a charge state that wasn't calculated can form first. So may one that the defect doesn't hold at the band's edge. Such a limit can therefore be too hopeful, by up to about 1 eV.", "The remaining notes are on the crystal's structure and ground state.", "The ground state's band edges weren't searched for again with spin–orbit coupling, so its gap with that may be too wide.", "In r²SCAN, a gap as narrow as this crystal's is often half the real one, or less."]}, "run_times": {"this_property": ["Our DFT code, r²SCAN single point (24 atoms, 18 k-points): 15 s on 4 vCPUs (Intel Xeon 6975P-C).", "Our DFT code, HSE06 single point with band energies (24 atoms, 54 k-points, bands at 5 k-points): 7.0 min on 32 vCPUs (AMD EPYC).", "Our DFT code, HSE06 single point (24 atoms, 54 k-points): 3.8 min on 32 vCPUs (AMD EPYC).", "Our DFT code, r²SCAN single point with band energies (24 atoms, 75 k-points, bands at 4 k-points): 35 s on 4 vCPUs (Intel Xeon 6975P-C).", "Our DFT code, r²SCAN DFPT permittivity and Born charges with their ground state (24 atoms, 18 k-points): 9.4 min on 16 vCPUs (AMD EPYC).", "Our DFT code, r²SCAN DFPT Γ-point phonons with their ground state (24 atoms, 18 k-points): 90 min on 16 vCPUs (AMD EPYC).", "pydefect, finite-size charge corrections, 198 runs: 2 to 4 s each on 4 vCPUs, summing to 7.5 min.", "Its runs, timed or not, include those on the perfect crystal, and any on an element, but not those behind its hull of competing phases."]}}